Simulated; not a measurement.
{"formula": "Ba3CoN2F", "space_group": "P4/mmm", "property": "relaxed structure and formation energy", "method": {"name": "r²SCAN", "program": "dft", "known_error": "On magnetic metals in our tests, it missed measured formation enthalpies by 0.08 eV per atom and volumes by 2% on average. Its competing phases and elements may have used one too. Put on one zero, their energies agreed within 0.13 meV per atom in nine of ten, but about one magnetic run in fifty ended in another state."}, "notes": ["A learned potential took the relaxation's first steps, and DFT finished it. No distortion of lower symmetry was looked for, except any that an order of spins or orbitals brings, so the crystal may be unstable against one.", "The hull is built from a list of measured and predicted phases of these elements, in the same method. Most of those were relaxed by a learned potential and then loosely by DFT, which in a few left the potential's cell as it was.", "In our tests the cohesive energies of 22 transition metals missed by 0.4 eV per atom on average, and a compound carries its elements' errors in proportion.", "The states at the Fermi level are averaged over about 0.1 eV.", "A label such as Ba1 counts that element's sites, in the structure's order.", "Our list of phases has no other structure of this formula, so none was compared.", "A non-collinear magnetic order, of which none was calculated, may be lower.", "r²SCAN can give a metal moments that are too large, or that the real one lacks, and can choose the wrong order."], "caution": "Some of these results are doubtful; see the notes after them.", "structure": {"cell": {"a": 4.079, "c": 9.003}, "sites": [["Ba", "1a", 0, 0, 0], ["Ba", "2h", 0.5, 0.5, 0.3082], ["Co", "1b", 0, 0, 0.5], ["N", "2g", 0, 0, 0.3003], ["F", "1c", 0.5, 0.5, 0]], "relaxed_in": "r²SCAN", "before_relaxation": {"source": "a calculated one, made by putting other elements into a structure from the Materials Project or the Crystallography Open Database and relaxing it with the learned potential PET-OMat", "space_group": "P4/mmm", "cell": {"a": 4.11, "c": 9.127}, "sites": [["Ba", "1a", 0, 0, 0], ["Ba", "2h", 0.5, 0.5, 0.3104], ["Co", "1b", 0, 0, 0.5], ["N", "2g", 0, 0, 0.3041], ["F", "1c", 0.5, 0.5, 0]]}}, "values": {"formation_energy_eV_per_atom": -1.275, "energy_above_hull_meV_per_atom": 84, "cohesive_energy_eV_per_atom": 4.32, "band_gap_eV": 0.0, "states_at_fermi_level_per_eV_per_atom": 0.32, "unenhanced_sommerfeld_coefficient_mJ_per_K2_per_mol_of_atoms": 0.75, "density_g_per_cm3": 5.74, "volume_Å3_per_atom": 21.4, "magnetic_order": "antiferromagnetic", "kind_of_order_is_decided_in_this_method": true, "net_moment_μB_per_formula_unit": 0.0, "dimensions_of_bonding": 3, "is_polar": false, "nearest_neighbours_Å": {"Co–N": 1.8, "Ba–N": 2.7, "Ba–F": 2.78}, "neighbours": {"Ba1": "2 N at 2.70 Å and 4 F at 2.88 Å [BaN₂F₄ octahedron]", "Ba2": "1 F at 2.78 Å and 4 N at 2.88 Å [BaFN₄ square pyramid]", "Co": "2 N at 1.80 Å (180° apart)", "N": "1 Co at 1.80 Å and 5 Ba (1 at 2.70 and 4 at 2.88 Å)", "F": "6 Ba (2 at 2.78 and 4 at 2.88 Å)"}, "shortest_distances_of_other_pairs_Å": {"Ba–Co": 3.36, "Ba–Ba": 3.45}, "lowest_mixture_of_other_formulas": [{"formula": "BaCoN", "space_group": "Pnma", "share_of_atoms": 0.364, "formation_energy_eV_per_atom": -0.553, "structure_is_from": "the Materials Project"}, {"formula": "Ba12N7", "space_group": "P2/m", "share_of_atoms": 0.271, "formation_energy_eV_per_atom": -0.624, "structure_is_from": "our own calculations"}, {"formula": "BaF2", "space_group": "Fm-3m", "share_of_atoms": 0.214, "formation_energy_eV_per_atom": -4.183, "structure_is_from": "the Materials Project"}, {"formula": "Ba3CoN3", "space_group": "P6_3/m", "share_of_atoms": 0.15, "formation_energy_eV_per_atom": -0.617, "structure_is_from": "the Materials Project"}], "energy_above_that_mixture_meV_per_atom": 84}, "notes_on_the_results": {"notes": ["Through its 2 N and 4 F, Ba1 shares edges with 12 Ba, and corners with 4 Ba (Ba–F–Ba 180°). Through its 4 N and 1 F, Ba2 shares edges with 8 Ba, and corners with 5 Ba (Ba–F/N–Ba 177 to 180°). That count leaves out Co.", "The formation energy is relative to bcc Ba, ferromagnetic fcc Co (lower in r²SCAN than its usual form), N₂ molecules and F₂ molecules.", "Without a U, r²SCAN may turn an insulating nitride with moments into a metal: in our tests HSE06 opened a gap of over 0.3 eV in 12 of 40 such metals."]}, "run_times": {"relaxation_and_ground_state": ["r²SCAN single point, 17 runs: from 9 s (7 atoms, 294 k-points, light settings) to 28 s (7 atoms, 576 k-points, spin-polarised) on 4 vCPUs, summing to 5.1 min.", "r²SCAN single point, 8 runs (spin-polarised): from 8 s (14 atoms, 196 k-points, light settings) to 23 s (28 atoms, 128 k-points, light settings) on 16 vCPUs (AMD EPYC), summing to 1.7 min.", "r²SCAN relaxation, 2 runs (spin-polarised): 12 s (7 atoms, 256 k-points, 5 steps) and 15 s (14 atoms, 120 k-points, 4 steps) on 16 vCPUs (AMD EPYC).", "r²SCAN relaxation (7 atoms, 256 k-points, 6 steps): 21 s on 4 vCPUs (AMD EPYC).", "r²SCAN single point with band energies (14 atoms, 288 k-points, bands at 100 k-points, spin-polarised): 16 s on 16 vCPUs (AMD EPYC).", "Together these used 61 vCPU-minutes."]}}